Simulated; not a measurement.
{"formula": "Sr2Rh4ZnAs3", "space_group": "P-4m2", "property": "Bader charges", "method": {"name": "r²SCAN, with Bader's analysis of the density", "program": "our DFT code", "known_error": "In our tests on over 100 crystals, our DFT code's and VASP's mean charges of an element differed by 0.01 e in the median, and by about 0.3 e at most, in perchlorates, where our DFT code's match a calculation with all the electrons."}, "notes": ["Sites are numbered by element in the order of the structure's list, and are given only where an element's atoms differ by 0.05 e or more.", "A Bader charge is not an oxidation state: in a salt it's usually smaller, and in an alloy it also counts how the atoms share the space.", "Our own script averages the atoms' charges, and gives any maximum of the density on a bond between two like atoms of a non-metal or metalloid to those atoms.", "Electrons between the atoms, as in an electride, count as an atom's unless the density has a maximum there."], "values": {"mean_charges_e": {"Sr": 1.39, "Rh": -0.52, "Zn": 0.31, "As": -0.34}, "charges_of_unlike_sites_e": {"Rh1": -0.32, "Rh2": -0.33, "Rh3": -0.71, "As1": -0.38, "As2": -0.32}, "mean_basin_volumes_Å3": {"Sr": 17.1, "Rh": 19.8, "Zn": 13.7, "As": 19.2}}, "structure": {"cell": {"a": 4.26, "c": 10.171}, "sites": [["Sr", "2g", 0, 0.5, 0.2547], ["Rh", "1a", 0, 0, 0], ["Rh", "1b", 0.5, 0.5, 0], ["Rh", "2g", 0, 0.5, 0.6264], ["Zn", "1c", 0.5, 0.5, 0.5], ["As", "1d", 0, 0, 0.5], ["As", "2g", 0, 0.5, 0.8661]], "relaxed_in": "r²SCAN", "starting_structure": "a calculated one from the Alexandria database"}, "ground_state": {"method": "r²SCAN", "program": "our DFT code", "energy_above_hull_meV_per_atom": 30, "magnetic_order": "none"}, "run_times": {"this_property": ["Our DFT code, r²SCAN single point with Bader charges (10 atoms, 486 k-points): 77 s on 4 vCPUs (AMD EPYC)."]}}